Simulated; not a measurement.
{"material": "amorphous SiO₂/largely crystalline HfO₂ with an oxide layer of 75% Gd and 25% Sr", "family": "dipole layers between amorphous silica and largely crystalline hafnia", "design": {"dopant": "Sr", "codopant": "Gd", "share": 75}, "added_cations_1e14_per_cm2": {"Gd": 5.44, "Sr": 1.81}, "method": "Learned potentials made this structure. NEP89 quenched the two films, and PET-MAD relaxed them, and then, with every mass set to 25 u, melted the middle of the stack at 5000 K, held it at 3200 K for 4.5 ps, cooled it to 1400 K in 9 ps and then to 100 K, and relaxed it. r²SCAN in VASP at 420 eV (PAW, Γ point, dipole correction) then relaxed it for up to 12 steps, towards 0.12 eV/Å. Atoms tagged 0 stayed where the potentials put them, and those tagged 2 moved as one body. A threshold shift is the vacuum step of a blank, which is the same stack with a layer of HfO₂, less this stack's. The learned potential is poor for open 4f shells, so it melted Y in place of Gd, and only the DFT relaxation tells the two apart. There Gd is trivalent, with its 4f electrons held in the core, so their levels are left out of the gap. Our DFT code has no PAW file of Eu, Gd or Yb with 4f in the core, so VASP calculated these cells. The undoped ones are our DFT code's.", "check_against_measurements": "This method missed its check: for six elements, differences between mean shifts were 0.32 V off, where 0.25 was allowed and predicting no change gives 0.44. That supports a large change's direction, and not its size. The other quantities are unchecked. Measured with Gd alone, in other stacks: about −0.35 V from a cap of unknown dose, though +0.11 V without the gate's silicon overlayer (Caraveo-Frescas et al., Applied Physics Letters, 2012). Measured with Sr alone, in other stacks: the most negative of five caps of unknown dose (Kirsch et al., Applied Physics Letters, 2008), whose shifts were 0.25 to 0.6 V in size (Sivasubramani et al., VLSI Symposium 2007).", "limits": "There is no silicon channel, gate metal or fixed charge, and the layer was put at the interface by hand. The potentials have no explicit long-range electrostatics. PET-MAD's energies favour large dipoles more than r²SCAN's do, so it probably exaggerates differences between layers. The slab's free faces can set its gap. The melt's height is fixed by an assumed volume for each oxide, which the added thickness mostly repeats.", "note": "This is one small glass. Its step scatters from glass to glass by 0.6 to 1.2 V, depending on the layer, so only the mean of many is a prediction. A state's shares are of its weight inside VASP's PAW spheres, and another division would give other shares.", "zero_of_the_shifts": "The blank only adds HfO₂ to HfO₂, which should shift nothing, yet its vacuum step lies 0.26 ± 0.05 V from that of the stack with no layer, for an unknown cause. So the zero of these shifts is unsure by about that much, and those from the blank were mostly more negative than the measured ones.", "threshold_shift_of_all_cells_V": {"mean": -0.618, "standard_error": 0.074, "cells": 128, "mean_from_the_stack_with_no_layer": -0.353}, "r2SCAN": {"vacuum_step_hafnia_less_silica_eV": -0.251, "slab_gap_eV": 3.084, "highest_filled_state_shares": {"O": 0.97, "Si": 0.01, "Hf": 0.0, "Gd": 0.0, "Sr": 0.02}, "lowest_empty_state_shares": {"O": 0.46, "Si": 0.34, "Hf": 0.01, "Gd": 0.17, "Sr": 0.02}, "threshold_shift_V": -1.308, "largest_force_left_eV_per_angstrom": 0.177, "dopants": {"Gd": {"effective_coordination_number": 4.94, "oxygen_bond_angstrom": 2.268, "share_of_its_oxygens_on_Si": 0.38, "share_of_its_oxygens_on_Hf": 0.54}, "Sr": {"effective_coordination_number": 4.58, "oxygen_bond_angstrom": 2.506, "share_of_its_oxygens_on_Si": 0.89, "share_of_its_oxygens_on_Hf": 0.11}}, "Si_O_Si_bridges": 45, "oxygens_on_one_Si": 7, "O_O_bonds": 0}, "structure_from_the_learned_potentials": {"cell_angstrom": [10.5, 10.5, 29.0], "elements": "O O Si O O O O Si Si O O Si O O O Si O O Si Si Si O O Si O O O Si O O Si Si O O O O O Si Si O O O Si Si O O Si O O Si O O O O O O O O O Si O Si Si O O O O Si Si O O Si O Hf O Hf O Hf Hf O O Hf Hf O O O O Hf O O O O O O O Hf O Hf O Hf O Hf O O Hf O O Hf O O O Hf O Hf O O O O O Hf O O O Hf O O O O Hf Hf O Hf Hf Hf O O O Hf O O O O O Hf O O O O O O Gd O Gd Gd Sr O Sr O O Gd O Gd Gd", "tags": "0111010001010011100100100000110011000100101011101110101000011010111101111122111211212222112221121111121221112222222211111211121212211212222112221111111111111111111", "positions_angstrom": [[2.293, 9.936, 7.062], [7.58, 0.685, 10.223], [5.653, 7.455, 12.163], [3.178, 4.757, 11.028], [10.026, 10.475, 7.267], [9.467, 6.272, 11.873], [7.614, 9.796, 5.958], [3.198, 8.731, 6.467], [0.568, 2.601, 8.535], [2.156, 0.391, 10.846], [9.346, 1.275, 5.17], [3.497, 1.161, 10.788], [1.461, 1.271, 8.543], [9.196, 4.045, 5.302], [6.184, 2.673, 11.978], [6.764, 6.197, 9.63], [5.272, 8.95, 12.544], [6.15, 9.936, 8.114], [1.002, 10.329, 7.961], [7.284, 3.742, 11.673], [3.392, 6.002, 7.344], [3.493, 7.612, 7.62], [7.72, 4.67, 12.973], [0.441, 7.893, 5.667], [5.853, 1.203, 6.152], [0.282, 7.858, 7.309], [1.754, 5.787, 7.41], [6.083, 5.442, 6.609], [8.191, 6.959, 9.648], [3.822, 1.554, 12.385], [0.398, 6.431, 8.119], [9.341, 2.633, 6.091], [6.978, 4.735, 10.378], [3.626, 2.498, 9.856], [2.081, 8.043, 5.395], [0.166, 2.857, 6.993], [4.703, 9.292, 5.986], [3.096, 3.982, 9.582], [6.062, 10.117, 6.497], [10.09, 9.16, 5.086], [3.858, 3.898, 13.602], [6.029, 2.026, 8.613], [3.425, 5.218, 12.62], [9.2, 10.286, 5.862], [0.888, 9.453, 9.313], [1.449, 3.778, 9.304], [0.683, 9.818, 10.952], [9.614, 5.577, 7.523], [10.134, 0.658, 11.186], [3.044, 2.381, 13.617], [9.661, 2.378, 9.287], [6.267, 6.156, 8.052], [4.947, 0.383, 10.372], [4.55, 5.86, 6.142], [1.234, 9.061, 12.263], [10.116, 6.56, 5.155], [7.469, 5.895, 5.836], [5.995, 3.833, 6.613], [8.076, 2.392, 7.07], [6.186, 0.582, 9.306], [6.494, 3.676, 16.412], [9.087, 5.544, 5.947], [9.005, 1.54, 10.515], [3.85, 4.76, 8.313], [9.69, 8.766, 10.897], [2.029, 5.774, 13.131], [5.728, 7.064, 10.554], [9.516, 7.262, 10.534], [6.465, 2.39, 7.095], [8.681, 2.847, 11.473], [0.282, 6.526, 9.715], [8.346, 6.186, 13.089], [8.233, 4.506, 18.358], [8.19, 0.459, 19.73], [4.638, 0.531, 21.905], [8.13, 1.792, 23.484], [2.864, 8.625, 16.067], [1.195, 6.025, 19.788], [2.932, 3.362, 18.52], [6.376, 2.944, 23.912], [6.419, 4.555, 20.227], [6.541, 7.831, 17.575], [9.876, 4.378, 22.381], [2.818, 9.802, 20.225], [4.637, 5.78, 21.899], [9.883, 0.502, 23.858], [1.126, 0.536, 21.9], [4.632, 7.04, 23.481], [4.846, 2.242, 18.706], [9.747, 0.714, 15.623], [9.885, 8.193, 23.91], [8.133, 8.508, 22.097], [4.634, 8.507, 22.092], [6.311, 10.256, 20.169], [9.842, 1.784, 19.797], [4.63, 1.793, 23.484], [7.61, 1.823, 18.334], [4.624, 6.152, 19.742], [8.362, 9.712, 18.132], [6.38, 3.469, 18.43], [1.033, 7.267, 18.055], [1.127, 1.793, 23.482], [1.184, 2.056, 18.014], [1.126, 3.26, 22.091], [1.129, 7.044, 23.477], [2.767, 1.852, 19.982], [1.187, 4.556, 18.438], [10.054, 3.372, 18.516], [6.386, 0.502, 23.855], [4.629, 3.254, 22.089], [2.879, 5.751, 23.843], [9.882, 9.63, 22.384], [8.125, 5.786, 21.9], [2.878, 4.374, 22.378], [8.127, 3.259, 22.093], [1.121, 5.784, 21.897], [3.04, 3.585, 16.539], [2.982, 4.664, 20.225], [6.542, 7.088, 19.628], [9.956, 8.474, 18.576], [8.531, 7.036, 17.809], [2.88, 8.19, 23.909], [4.596, 7.55, 18.127], [4.404, 0.547, 19.739], [9.896, 4.591, 20.262], [6.38, 5.751, 23.857], [9.885, 7.133, 20.077], [6.38, 8.192, 23.914], [2.747, 8.547, 18.096], [6.385, 9.626, 22.386], [8.138, 0.535, 21.902], [1.126, 0.689, 19.703], [8.211, 5.945, 19.806], [6.378, 4.377, 22.383], [9.826, 3.552, 16.491], [9.877, 2.944, 23.91], [2.88, 0.501, 23.851], [8.131, 7.04, 23.485], [2.879, 2.942, 23.909], [6.343, 6.384, 16.238], [9.877, 9.779, 20.252], [1.132, 8.51, 22.087], [9.876, 5.752, 23.853], [2.883, 9.626, 22.384], [2.863, 7.17, 19.842], [3.919, 10.296, 17.929], [9.126, 6.335, 14.472], [7.156, 7.218, 12.785], [1.479, 2.734, 13.485], [4.673, 4.81, 18.196], [0.849, 2.077, 15.726], [6.298, 9.431, 16.509], [5.968, 0.597, 12.629], [4.373, 10.237, 15.785], [0.47, 4.232, 11.858], [6.175, 0.784, 14.681], [1.23, 7.859, 14.153], [3.156, 1.404, 14.899], [4.659, 6.269, 12.804], [7.764, 0.663, 16.29], [1.012, 9.802, 18.232], [4.701, 4.764, 15.893], [8.288, 5.226, 16.214]]}, "structure_after_r2SCAN": {"cell_angstrom": [10.5, 10.5, 29.0], "elements": "O O Si O O O O Si Si O O Si O O O Si O O Si Si Si O O Si O O O Si O O Si Si O O O O O Si Si O O O Si Si O O Si O O Si O O O O O O O O O Si O Si Si O O O O Si Si O O Si O Hf O Hf O Hf Hf O O Hf Hf O O O O Hf O O O O O O O Hf O Hf O Hf O Hf O O Hf O O Hf O O O Hf O Hf O O O O O Hf O O O Hf O O O O Hf Hf O Hf Hf Hf O O O Hf O O O O O Hf O O O O O O Gd O Gd Gd Sr O Sr O O Gd O Gd Gd", "tags": "0111010001010011100100100000110011000100101011101110101000011010111101111122111211212222112221121111121221112222222211111211121212211212222112221111111111111111111", "positions_angstrom": [[2.293, 9.936, 7.062], [7.58, 0.703, 10.216], [5.569, 7.465, 12.16], [3.189, 4.77, 10.937], [10.026, 10.475, 7.267], [9.382, 6.301, 11.752], [7.614, 9.796, 5.958], [3.198, 8.731, 6.467], [0.568, 2.601, 8.535], [2.156, 0.356, 10.8], [9.346, 1.275, 5.17], [3.495, 1.118, 10.7], [1.461, 1.271, 8.543], [9.196, 4.045, 5.302], [6.14, 2.771, 11.89], [6.75, 6.275, 9.62], [5.135, 8.933, 12.617], [6.15, 9.936, 8.114], [1.002, 10.329, 7.961], [7.278, 3.806, 11.65], [3.392, 6.002, 7.344], [3.493, 7.612, 7.62], [7.717, 4.718, 12.978], [0.441, 7.893, 5.667], [5.853, 1.203, 6.152], [0.282, 7.858, 7.309], [1.754, 5.787, 7.41], [6.083, 5.442, 6.609], [8.151, 7.082, 9.565], [3.901, 1.526, 12.241], [0.398, 6.431, 8.119], [9.341, 2.633, 6.091], [7.038, 4.836, 10.381], [3.601, 2.46, 9.766], [2.081, 8.043, 5.395], [0.166, 2.857, 6.993], [4.703, 9.292, 5.986], [3.091, 3.955, 9.541], [6.062, 10.117, 6.497], [10.09, 9.16, 5.086], [3.827, 3.824, 13.411], [6.029, 2.026, 8.613], [3.386, 5.189, 12.528], [9.2, 10.286, 5.862], [0.88, 9.441, 9.296], [1.44, 3.786, 9.278], [0.684, 9.815, 10.942], [9.614, 5.577, 7.523], [10.153, 0.686, 11.176], [3.053, 2.292, 13.458], [9.656, 2.403, 9.288], [6.267, 6.156, 8.052], [4.923, 0.322, 10.266], [4.55, 5.86, 6.142], [1.222, 9.018, 12.214], [10.116, 6.56, 5.155], [7.469, 5.895, 5.836], [5.995, 3.833, 6.613], [8.076, 2.392, 7.07], [6.196, 0.578, 9.28], [6.374, 3.477, 15.95], [9.087, 5.544, 5.947], [9.015, 1.564, 10.522], [3.85, 4.76, 8.313], [9.634, 8.832, 10.849], [1.983, 5.723, 13.033], [5.683, 7.12, 10.534], [9.478, 7.331, 10.462], [6.465, 2.39, 7.095], [8.658, 2.867, 11.477], [0.261, 6.563, 9.702], [8.318, 6.268, 13.002], [8.178, 4.143, 17.854], [8.119, 0.112, 19.228], [4.576, 0.21, 21.348], [8.068, 1.472, 22.927], [2.831, 8.206, 15.636], [1.145, 5.677, 19.252], [2.866, 3.044, 18.01], [6.314, 2.623, 23.356], [6.372, 4.236, 19.7], [6.561, 7.583, 17.131], [9.814, 4.057, 21.825], [2.768, 9.47, 19.673], [4.575, 5.459, 21.342], [9.821, 0.181, 23.301], [1.065, 0.215, 21.344], [4.57, 6.719, 22.924], [4.773, 1.922, 18.184], [9.748, 0.11, 15.094], [9.824, 7.872, 23.354], [8.071, 8.188, 21.541], [4.573, 8.186, 21.536], [6.243, 9.91, 19.632], [9.778, 1.425, 19.252], [4.569, 1.472, 22.927], [7.513, 1.482, 17.882], [4.602, 5.856, 19.24], [8.254, 9.307, 17.673], [6.299, 3.146, 17.924], [0.987, 6.939, 17.556], [1.066, 1.472, 22.926], [1.128, 1.723, 17.521], [1.065, 2.939, 21.534], [1.067, 6.722, 22.921], [2.707, 1.504, 19.443], [1.086, 4.217, 17.9], [9.984, 3.01, 18.013], [6.325, 0.181, 23.299], [4.568, 2.933, 21.532], [2.817, 5.43, 23.286], [9.821, 9.309, 21.828], [8.064, 5.465, 21.344], [2.816, 4.052, 21.822], [8.065, 2.938, 21.536], [1.06, 5.463, 21.341], [2.975, 3.385, 16.081], [2.888, 4.339, 19.692], [6.511, 6.763, 19.143], [9.918, 8.122, 18.091], [8.504, 6.689, 17.371], [2.818, 7.87, 23.352], [4.594, 7.238, 17.627], [4.348, 0.231, 19.185], [9.833, 4.253, 19.727], [6.319, 5.43, 23.3], [9.855, 6.794, 19.583], [6.318, 7.871, 23.358], [2.727, 8.215, 17.644], [6.324, 9.305, 21.83], [8.076, 0.214, 21.345], [1.072, 0.348, 19.171], [8.175, 5.609, 19.275], [6.317, 4.056, 21.826], [9.664, 3.018, 15.992], [9.816, 2.623, 23.354], [2.818, 0.18, 23.294], [8.07, 6.719, 22.928], [2.817, 2.621, 23.352], [6.378, 6.175, 15.782], [9.827, 9.45, 19.717], [1.07, 8.189, 21.53], [9.815, 5.431, 23.296], [2.821, 9.305, 21.827], [2.819, 6.828, 19.305], [3.901, 9.939, 17.399], [9.179, 6.405, 14.329], [7.102, 7.267, 12.722], [1.498, 2.616, 13.188], [4.623, 4.5, 17.761], [0.763, 1.584, 15.263], [6.292, 9.093, 15.942], [6.076, 0.612, 12.415], [4.34, 9.814, 15.195], [0.45, 4.282, 11.783], [6.136, 0.727, 14.436], [0.956, 7.765, 14.108], [3.107, 1.173, 14.619], [4.636, 6.219, 12.765], [7.768, 0.315, 15.858], [0.96, 9.466, 17.702], [4.609, 4.723, 15.519], [8.213, 4.85, 15.736]]}, "run_times": ["melt and quench of 2 cells with the learned potential PET-MAD, 64 runs (163 atoms): 2,127 to 6,183 s each on 4 vCPUs (AMD EPYC, Intel Xeon).", "r²SCAN relaxation in VASP, 128 runs (163 atoms): 764 to 6,133 s each on 16 vCPUs (AMD EPYC, Intel Xeon).", "HSE06 single point in VASP, 4 runs (163 atoms): 1,410 to 1,821 s each on 16 vCPUs (AMD EPYC, Intel Xeon)."]}